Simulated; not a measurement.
{"formula": "Ba5Sb2P", "space_group": "Pnma", "property": "electric field gradients and quadrupole couplings", "method": {"name": "r²SCAN+rVV10", "program": "dft", "known_error": "In our tests on 74 crystals, none a known magnet or with a U, 83 quadrupole couplings lay typically 10% from the measured ones, but small ones can be far off, and in four salts with nearly degenerate d orbitals Fe's Mössbauer splittings were mostly 1.6 to 3 times too large."}, "notes": ["The gradients are for atoms at rest. Vzz is the tensor's principal value of largest size. A coupling is the size of eQVzz/h, for the isotope's tabulated quadrupole moment Q (Stone, IAEA, INDC(NDS)-0833, 2021). A site's number counts its element's sites in the structure's order.", "Spin–orbit coupling is left out, which can move the gradients at and beside Sb. In our tests it moved some heavy elements' by next to nothing, and Bi's in Bi₂Se₃ by over half.", "The gradients are those of the magnetic state, whose order, uneven filling of the orbitals or slight distortion can give a site a gradient or an asymmetry that the structure's symmetry forbids. Where it makes a site's atoms differ, the largest is given. An NQR line leaves out the hyperfine field of that order, which would split it.", "The remaining notes are on the crystal's structure and ground state.", "r²SCAN+rVV10 can choose the wrong magnetic order, or give one to a crystal that really has none."], "caution": "Some of these results are doubtful; see the notes after them.", "values": {"sites": {"Ba1": {"Vzz_1e21_V_per_m2": 7.07, "asymmetry": 0.0, "isotope": "137Ba", "quadrupole_coupling_size_MHz": 40.4, "highest_NQR_line_MHz": 20.2}, "Ba2": {"Vzz_1e21_V_per_m2": 4.21, "asymmetry": 0.91, "isotope": "137Ba", "quadrupole_coupling_size_MHz": 24.0, "highest_NQR_line_MHz": 13.6}, "Ba3": {"Vzz_1e21_V_per_m2": 6.71, "asymmetry": 0.6, "isotope": "137Ba", "quadrupole_coupling_size_MHz": 38.3, "highest_NQR_line_MHz": 20.2}, "Ba4": {"Vzz_1e21_V_per_m2": -4.62, "asymmetry": 0.9, "isotope": "137Ba", "quadrupole_coupling_size_MHz": 26.3, "highest_NQR_line_MHz": 14.8}, "Sb": {"Vzz_1e21_V_per_m2": 4.66, "asymmetry": 0.32, "Vzz_axis": "at 82° to its shortest bond (to Ba)", "isotope": "121Sb", "quadrupole_coupling_size_MHz": 61.2, "highest_NQR_line_MHz": 18.0}, "P": {"Vzz_1e21_V_per_m2": 1.79, "asymmetry": 0.01}}}, "structure": {"cell": {"a": 13.687, "b": 10.305, "c": 9.032}, "sites": [["Ba", "4c", 0.0007, 0.25, 0.0484], ["Ba", "4c", 0.1992, 0.25, 0.6421], ["Ba", "4c", 0.2883, 0.25, 0.1661], ["Ba", "8d", 0.0748, 0.5316, 0.3146], ["Sb", "8d", 0.1721, 0.0078, 0.9332], ["P", "4c", 0.0106, 0.25, 0.4304]], "relaxed_in": "r²SCAN+rVV10", "starting_structure": "a guess, made by putting other elements into another crystal's structure, and relaxing or resizing it with learned potentials"}, "ground_state": {"method": "r²SCAN+rVV10", "program": "dft", "energy_above_hull_meV_per_atom": 0, "magnetic_order": "ferromagnetic", "kind_of_order_is_decided_in_this_method": false}, "notes_on_the_results": {"notes": ["By Löwdin's projections, Sb's p orbital along the axis of Vzz holds 1.32 electrons, and the two across it 1.33 each on average. These counts move charge from anions to cations, so they compare only between sites with like neighbours, and to about 0.03 electron. In our tests an imbalance of under 0.2 electron followed the gradient poorly.", "Where the asymmetry is near 1, Vzz's sign and axis say little.", "The remaining notes are on the crystal's structure and ground state.", "Learned potentials relaxed some other structures of this formula and put them higher, and DFT didn't calculate them, so one may still be lower.", "The magnetic order is undecided, since a rougher run with opposed spins, which are slight within the atomic spheres, ended near or below parallel spins and wasn't followed up.", "The ground state's band edges weren't searched for again with spin–orbit coupling, so its gap with that may be too wide.", "In r²SCAN+rVV10, a gap as narrow as this crystal's is often half the real one, or less."]}, "run_times": {"this_property": ["r²SCAN+rVV10 single point with electric field gradients (32 atoms, 36 k-points, spin-polarised): 1.8 min on 16 vCPUs (Intel Xeon).", "r²SCAN+rVV10 single point (32 atoms, 36 k-points, spin-polarised): 2.2 min on 16 vCPUs (Intel Xeon).", "Together these used 65 vCPU-minutes."]}}